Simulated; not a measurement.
{"formula": "VIr3Ga2", "space_group": "P4/mmm", "property": "Bader charges", "method": {"name": "r²SCAN, with Bader's analysis of the density", "program": "our DFT code", "known_error": "In our tests on over 100 crystals, our DFT code's and VASP's mean charges of an element differed by 0.01 e in the median, and by about 0.3 e at most, in perchlorates, where our DFT code's match a calculation with all the electrons."}, "notes": ["Sites are numbered by element in the order of the structure's list, and are given only where an element's atoms differ by 0.05 e or more.", "A Bader charge is not an oxidation state: in a salt it's usually smaller, and in an alloy it also counts how the atoms share the space.", "Our own script averages the atoms' charges, and gives any maximum of the density on a bond between two like atoms of a non-metal or metalloid to those atoms.", "Electrons between the atoms, as in an electride, count as an atom's unless the density has a maximum there.", "The values leave out spin–orbit coupling.", "The remaining notes are on the crystal's structure and ground state.", "r²SCAN can give a metal moments that are too large, or that the real one lacks, and can choose the wrong order."], "caution": "The crystal's structure or ground state is in some doubt; see the notes after the results.", "values": {"mean_charges_e": {"V": 1.29, "Ir": -0.99, "Ga": 0.84}, "charges_of_unlike_sites_e": {"Ir1": -0.89, "Ir2": -1.04}, "mean_basin_volumes_Å3": {"V": 9.2, "Ir": 18.1, "Ga": 9.8}}, "structure": {"cell": {"a": 2.865, "c": 10.108}, "sites": [["V", "1a", 0, 0, 0], ["Ir", "1d", 0.5, 0.5, 0.5], ["Ir", "2h", 0.5, 0.5, 0.1717], ["Ga", "2g", 0, 0, 0.337]], "relaxed_in": "r²SCAN", "starting_structure": "a calculated one from the Alexandria database"}, "ground_state": {"method": "r²SCAN", "program": "our DFT code", "energy_above_hull_meV_per_atom": 46, "magnetic_order": "antiferromagnetic"}, "notes_on_the_results": {"notes": ["The remaining notes are on the crystal's structure and ground state.", "In its magnetic order, a distortion shifts atoms by up to 0.03 Å, which is averaged out in the structure that is given."]}, "run_times": {"this_property": ["Our DFT code, r²SCAN single point with Bader charges (24 atoms, 288 k-points, spin-polarised): 93 s on 16 vCPUs (AMD EPYC)."]}}